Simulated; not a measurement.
{"formula": "KTl2SnBr6", "space_group": "P2_1/c", "property": "magnetic ground state among collinear orders", "method": {"name": "r²SCAN+rVV10", "program": "dft", "known_error": "On insulators without a U in our tests, it told rightly whether a magnet has a net moment or is an antiferromagnet in 124 of 135, missed measured ordered moments by 0.4 μB on average, and gave an order to 9 of 22 that really have none. Its competing phases and elements may have used any of our builds. Put on one zero, their energies agreed within 0.13 meV per atom in nine of ten, but about one magnetic run in fifty ended in another state."}, "notes": ["The moments are spins alone, and a site's is that within a sphere whose radius is about 0.4 of its atom's shortest bond.", "A label such as Br1 counts that element's sites, in the structure's order.", "The values with spin–orbit coupling rest on a further run, with no atom moved and the spins started along c. All the others leave it out."], "caution": "Some of these results are doubtful; see the notes after them.", "values": {"magnetic_order": "antiferromagnetic", "kind_of_order_is_decided_in_this_method": false, "net_moment_μB_per_formula_unit": 0.0, "site_moments_μB": {"Sn": [0.24, -0.24], "Br1": [0.09, -0.09], "Br2": [0.08, -0.08], "Br3": [0.09, -0.09]}, "with_spin_orbit": {"sizes_of_spin_moments_μB": {"Sn": 0.24}}, "without_it_on_the_same_k_points": {"sizes_of_spin_moments_μB": {"Sn": 0.24}}, "list_of_orders": [{"order": "the ground state's order (spins opposed in all of the Sn–Sn pairs at 7.28 Å and none at 7.67 Å)", "energy_meV_per_magnetic_atom": -0.6}, {"order": "spins opposed in all of the Sn–Sn pairs at 7.28 Å and all at 7.67 Å", "energy_meV_per_magnetic_atom": -0.4}, {"order": "spins opposed in none of the Sn–Sn pairs at 7.28 Å and half at 7.67 Å", "energy_meV_per_magnetic_atom": 0.0}, {"order": "parallel spins", "energy_meV_per_magnetic_atom": 0}]}, "structure": {"cell": {"a": 7.284, "b": 8.509, "c": 12.769, "beta": 121.14}, "sites": [["K", "2a", 0, 0, 0], ["Tl", "4e", 0.1973, 0.098, 0.7482], ["Sn", "2d", 0.5, 0, 0.5], ["Br", "4e", 0.131, 0.1595, 0.4523], ["Br", "4e", 0.2868, 0.713, 0.4286], ["Br", "4e", 0.4088, 0.0561, 0.2638]], "relaxed_in": "r²SCAN+rVV10", "starting_structure": "a calculated one from the Alexandria database"}, "ground_state": {"method": "r²SCAN+rVV10", "program": "dft", "energy_above_hull_meV_per_atom": 69}, "notes_on_the_results": {"notes": ["By their coarse meshes of k-points, the list's energies can be several meV off.", "The magnetic order is undecided, since the lowest states are too close to rank with confidence. One of them has a net moment of 1.0 μB per formula unit, and the values are for another. Spins are opposed in all of the Sn–Sn pairs at 7.28 Å and in none at 7.67 Å. The spins form alternating (100) layers, 6.2 Å apart. With its spins parallel, the net moment is 1.00 μB per formula unit, which counts the spin outside the spheres too. The spins lie 7.3 Å or more apart and hardly couple, so they would be paramagnetic at all but the lowest temperatures.", "This is the lowest state found from seven collinear starts. The list's distances and energies, per Sn, are from rougher runs with fewer k-points, on the structure relaxed from parallel spins. With the full k-points, and relaxed only where that promised a gain, this state lies 0.5 meV per Sn below parallel spins. Relaxing this order promised next to no gain, so its structure is the one to which the parallel start relaxed. The gap depends on the order: in r²SCAN+rVV10 and on the same k-points, another state, with a net moment of 1.0 μB per formula unit, has a gap that is 0.05 eV narrower. The list leaves out further states, from +0.1 up.", "The ground state's band edges weren't searched for again with spin–orbit coupling, so its gap with that may be too wide.", "In r²SCAN+rVV10, a gap as narrow as this crystal's is often half the real one, or less."]}}